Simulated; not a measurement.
{"formula": "Ni3RhZn", "space_group": "P2_1/m", "property": "relaxed structure and formation energy", "method": {"name": "r²SCAN", "program": "dft", "known_error": "On magnetic metals in our tests, it missed measured formation enthalpies by 0.08 eV per atom and volumes by 2% on average. Its competing phases and elements may have used any of our builds. Put on one zero, their energies agreed within 0.13 meV per atom in nine of ten, but about one magnetic run in fifty ended in another state."}, "notes": ["A learned potential took the relaxation's first steps, and DFT finished it. No distortion of lower symmetry was looked for, except any that an order of spins or orbitals brings, so the crystal may be unstable against one.", "The hull is built from a list of measured and predicted phases of these elements, in the same method. Most of those were relaxed by a learned potential and then loosely by DFT, which in a few left the potential's cell as it was.", "In our tests the cohesive energies of 22 transition metals missed by 0.4 eV per atom on average, and a compound carries its elements' errors in proportion.", "The states at the Fermi level are averaged over about 0.1 eV.", "A label such as Ni1 counts that element's sites, in the structure's order.", "The formation energy is relative to ferromagnetic fcc Ni, fcc Rh and hcp Zn.", "Our list of phases has no other structure of this formula, so none was compared.", "r²SCAN can give a metal moments that are too large, or that the real one lacks, and can choose the wrong order."], "structure": {"cell": {"a": 4.422, "b": 4.176, "c": 6.711, "beta": 109}, "sites": [["Ni", "2e", 0.0373, 0.25, 0.4017], ["Ni", "2e", 0.6398, 0.25, 0.5936], ["Ni", "2e", 0.8393, 0.25, 0.0024], ["Rh", "2e", 0.2336, 0.25, 0.7958], ["Zn", "2e", 0.4267, 0.25, 0.2048]], "relaxed_in": "r²SCAN", "before_relaxation": {"source": "a calculated one from the Alexandria database", "space_group": "P2_1/m", "cell": {"a": 4.473, "b": 4.23, "c": 6.792, "beta": 108.89}, "sites": [["Ni", "2e", 0.0376, 0.25, 0.4019], ["Ni", "2e", 0.6388, 0.25, 0.5949], ["Ni", "2e", 0.8386, 0.25, 0.0024], ["Rh", "2e", 0.2307, 0.25, 0.7953], ["Zn", "2e", 0.4276, 0.25, 0.205]]}}, "values": {"formation_energy_eV_per_atom": -0.08, "energy_above_hull_meV_per_atom": 95, "cohesive_energy_eV_per_atom": 4.25, "band_gap_eV": 0.0, "states_at_fermi_level_per_eV_per_atom": 0.87, "unenhanced_sommerfeld_coefficient_mJ_per_K2_per_mol_of_atoms": 2.04, "density_g_per_cm3": 9.76, "volume_Å3_per_atom": 11.72, "magnetic_order": "ferromagnetic", "kind_of_order_is_decided_in_this_method": true, "net_moment_μB_per_formula_unit": 2.35, "dimensions_of_bonding": 3, "is_polar": false, "nearest_neighbours_Å": {"Ni–Zn": 2.47, "Ni–Rh": 2.5}, "neighbours": {"Ni1": "2 Zn at 2.49 and 2.59 Å, 7 Ni at 2.49 to 2.55 Å and 3 Rh (1 at 2.50 and 2 at 2.55 Å) [anticuboctahedron]", "Ni2": "3 Zn (1 at 2.47 and 2 at 2.56 Å), 7 Ni at 2.49 to 2.59 Å and 2 Rh at 2.53 and 2.58 Å [anticuboctahedron]", "Ni3": "4 Zn (1 at 2.51, 2 at 2.57 and 1 at 2.61 Å), 4 Ni (3 at 2.53 and 1 at 2.59 Å) and 4 Rh (1 at 2.56, 2 at 2.57 and 1 at 2.58 Å) [anticuboctahedron]", "Rh": "9 Ni at 2.50 to 2.58 Å and 3 Zn (2 at 2.57 and 1 at 2.60 Å) [anticuboctahedron]", "Zn": "9 Ni at 2.47 to 2.61 Å and 3 Rh (2 at 2.57 and 1 at 2.60 Å) [anticuboctahedron]"}, "shortest_distances_of_other_pairs_Å": {"Rh–Rh": 3.64, "Zn–Zn": 3.67}, "lowest_mixture_of_other_formulas": [{"formula": "Ni", "share_of_atoms": 0.6}, {"formula": "RhZn", "space_group": "Pm-3m", "share_of_atoms": 0.4, "formation_energy_eV_per_atom": -0.436, "structure_is_from": "the Materials Project"}], "energy_above_that_mixture_meV_per_atom": 95}, "run_times": {"relaxation_and_ground_state": ["The learned potential PET-OMat, first guess at the structure, which DFT may not use (10 atoms): 8 s on 4 vCPUs (Intel Xeon).", "r²SCAN single point, 2 runs (10 atoms): 17 s (378 k-points, light settings) and 18 s (72 k-points, spin-polarised) on 4 vCPUs (Intel Xeon).", "r²SCAN single point, 39 runs (spin-polarised): from 10 s (10 atoms, 378 k-points, light settings) to 1.9 min (20 atoms, 189 k-points, light settings) on 16 vCPUs, summing to 22 min.", "r²SCAN relaxation, 4 runs (spin-polarised): from 19 s (20 atoms, 168 k-points, 5 steps) to 68 s (10 atoms, 768 k-points, 4 steps) on 16 vCPUs, summing to 3.3 min.", "r²SCAN single point, 6 runs (10 atoms, 378 k-points, spin-polarised, light settings): 51 s to 5.3 min each on 16 vCPUs, summing to 15 min.", "r²SCAN single point with band energies, 2 runs (10 atoms, 768 k-points, spin-polarised): 26 s (bands at 259 k-points) and 66 s (bands at 260 k-points) on 16 vCPUs.", "Together these used 11 vCPU-hours."]}}